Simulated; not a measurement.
{"formula": "Ba4Ta2O9", "space_group": "P6_3/m", "property": "orbital make-up of the electronic states", "method": {"name": "r²SCAN, with Löwdin's projections of the states", "program": "our DFT code", "known_error": "In our tests on 61 crystals, our DFT code and VASP agreed within 0.05 eV on a centre and 1 point on a share nine times in ten, but another choice of orbitals often changes a share by 10 to 60% of itself, and typically moves a centre by 0.1 eV, or by 0.3 for an early metal's d and 0.7 for a metal's p."}, "notes": ["Our DFT code projects the states on free atoms' orbitals, made orthogonal by Löwdin's method, and our own script averages over energy, so counts and shares are approximate.", "A shell's centre is the mean energy of the middle 80% of its filled states, over all its element's atoms, and its marks are the means around their 10% and 90% points. Its count includes its share of the bonds, so a formally empty shell has one too.", "What a shell has below the lowest energy that is counted, as in the 2s bands of N, O and F, is left out, so its count can be short.", "Energies are from the valence-band top, and states are counted down to −12 eV, or −17 for Ba 5p. A shell may have gaps between its marks, so its centre is a mean and needn't be a level. Weight in a distant band can pull a mark far out, and the centre too.", "The shares of the highest filled and the lowest empty state are means over any states that are degenerate with them. Those within 0.3 eV can differ, since a flatter band nearby can outweigh that state.", "The rest of the states lies in shells that aren't named, such as most elements' outer s, or in no orbital, as between the atoms. Most metals' empty p shells aren't projected on, so their neighbours' counts and shares take in part of that weight.", "The empty d shell of Ba is projected on for the shares, and not for the counts.", "The d shell of Ba is wide enough to take in part of the neighbours' states, so its weight in the filled states can be too high.", "These states are calculated without spin–orbit coupling, which would split Ba 5p and Ta 5d.", "The remaining notes are on the crystal's structure and ground state.", "In a wide-gap oxide of Ti, V, Nb, Ta, Mo or W, the gap in r²SCAN is typically 0 to 15% below the measured edge of absorption, by our tests."], "structure": {"cell": {"a": 6.095, "c": 16.527}, "sites": [["Ba", "2a", 0, 0, 0.25], ["Ba", "2b", 0, 0, 0], ["Ba", "4f", "1/3", "2/3", 0.1336], ["Ta", "4f", "1/3", "2/3", 0.6596], ["O", "6h", 0.4738, 0.046, 0.25], ["O", "12i", 0.109, 0.3562, 0.6084]], "relaxed_in": "r²SCAN", "starting_structure": "a calculated one from the Materials Project"}, "values": {"filled_shells": {"Ba 5p": {"electrons_per_atom": 5.9, "centre_eV": -10.53, "lower_mark_eV": -10.9, "upper_mark_eV": -9.3}, "Ta 5d": {"electrons_per_atom": 2.4, "centre_eV": -2.95, "lower_mark_eV": -3.7, "upper_mark_eV": -2.1}, "O 2p": {"electrons_per_atom": 5.1, "centre_eV": -1.61, "lower_mark_eV": -3.4, "upper_mark_eV": -0.3}}, "shares_within_0.3_eV_of_the_valence_band_top_percent": {"O 2p": 93, "Ba 5d": 3, "the rest": 3}, "shares_within_0.3_eV_of_the_conduction_band_bottom_percent": {"Ba 5d": 41, "Ta 5d": 35, "O 2p": 11, "the rest": 14}, "shares_of_the_highest_filled_state_percent": {"O 2p": 94, "Ba 5d": 2, "the rest": 3}, "shares_of_the_lowest_empty_state_percent": {"Ba 5d": 49, "Ta 5d": 36, "O 2p": 6, "the rest": 10}}, "ground_state": {"method": "r²SCAN", "program": "our DFT code", "energy_above_hull_meV_per_atom": 0, "magnetic_order": "none"}, "notes_on_the_results": {"notes": ["The highest energy at which Ba 5p holds most of the states is −9.93 eV, and the next band begins 6.25 eV above that."]}, "run_times": {"this_property": ["Our DFT code, r²SCAN single point with density of states, 2 runs (30 atoms, 75 k-points, 484-point k-mesh for the density of states): 58 to 70 s each on 16 vCPUs (AMD EPYC).", "Of these, the runs added for the analysis of the shells used 15 vCPU-minutes.", "Of these, the runs added for the analysis of the band edges used 19 vCPU-minutes."]}}